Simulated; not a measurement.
{"formula": "KTl2NiBr6", "space_group": "P2_1/c", "property": "orbital make-up of the electronic states", "method": {"name": "r²SCAN+U+rVV10 (U = 2.4 eV on Ni), with Löwdin's projections of the states", "program": "our DFT code", "known_error": "In our tests on eleven compounds of Cr to Ni, VASP's U, which acts on other orbitals than our DFT code's, gave the d states 1 to 9 points more of the valence edge, in one made the lowest empty state another band's, and moved the d states' centre up by up to 0.4 eV and the anion's p down by up to 0.6 in the five where those were compared, while another choice of orbitals often changes a share by 10 to 60% of itself."}, "notes": ["Our DFT code projects the states on free atoms' orbitals, made orthogonal by Löwdin's method, and our own script averages over energy, so counts and shares are approximate.", "A shell's centre is the mean energy of the middle 80% of its filled states, over all its element's atoms, and its marks are the means around their 10% and 90% points. Its count includes its share of the bonds, so a formally empty shell has one too.", "Energies are from the Fermi level, and states are counted down to −12 eV, or −17 for K 3p, Tl 6s, Tl 6p and Br 4p. A shell may have gaps between its marks, so its centre is a mean and needn't be a level. Weight in a distant band can pull a mark far out, and the centre too.", "The U lowers the filled states of the shell that it acts on and raises the empty ones, so these figures depend on its size.", "Densities of states are of both spins, and are converged to about 5%, except beside narrow peaks and in dips. Those at the Fermi level are averaged over about 0.1 eV, so beside a steep edge they take in its tail.", "The empty d shell of K isn't projected on, though those of Ca, Sr and Ba are. So the other atoms' figures take in part of that weight, and can read up to about a fifth higher than they would beside one of those three.", "The rest of the states lies in shells that aren't named, such as most elements' outer s, or in no orbital, as between the atoms. Most metals' empty p shells aren't projected on, so their neighbours' counts and shares take in part of that weight.", "These states are calculated without spin–orbit coupling, which would split Br 4p and Tl 6p.", "The remaining notes are on the crystal's structure and ground state.", "r²SCAN+U+rVV10 can choose the wrong magnetic order, or give one to a crystal that really has none."], "caution": "The crystal's structure or ground state is in some doubt; see the notes after the results.", "structure": {"cell": {"a": 7.045, "b": 8.032, "c": 12.498, "beta": 122.4}, "sites": [["K", "2a", 0, 0, 0], ["Tl", "4e", 0.2008, 0.0939, 0.7422], ["Ni", "2d", 0.5, 0, 0.5], ["Br", "4e", 0.1482, 0.1562, 0.4482], ["Br", "4e", 0.2817, 0.7783, 0.9187], ["Br", "4e", 0.4294, 0.067, 0.2791]], "relaxed_in": "r²SCAN+U+rVV10 (U = 2.4 eV on Ni)", "starting_structure": "a calculated one from the Alexandria database"}, "values": {"filled_shells": {"K 3p": {"electrons_per_atom": 6.0, "centre_eV": -12.57, "lower_mark_eV": -12.7, "upper_mark_eV": -12.5}, "Tl 6s": {"electrons_per_atom": 1.8, "centre_eV": -3.88, "lower_mark_eV": -5.4, "upper_mark_eV": -0.2}, "Tl 6p": {"electrons_per_atom": 1.0, "centre_eV": null, "lower_mark_eV": null, "upper_mark_eV": -1.4}, "Ni 3d": {"electrons_per_atom": 8.3, "centre_eV": -3.85, "lower_mark_eV": -5.5, "upper_mark_eV": -2.0}, "Br 4p": {"electrons_per_atom": 5.4, "centre_eV": -1.94, "lower_mark_eV": -4.0, "upper_mark_eV": -0.8}}, "states_at_the_fermi_level_per_eV_per_atom": 0.52, "mean_states_per_eV_per_atom_in_ranges_from_the_fermi_level": {"−1.5 to 0 eV": 0.98, "−0.3 to 0 eV": 0.48, "0 to 0.3 eV": 0.34, "0 to 1.5 eV": 0.069}, "shares_at_the_fermi_level_percent": {"Br 4p": 64, "Tl 6s": 31, "Tl 6p": 2, "Ni 3d": 1, "the rest": 1}, "states_at_the_fermi_level_per_eV_per_atom_of_its_element": {"Tl 6s": 0.82, "Tl 6p": 0.042, "Ni 3d": 0.073, "Br 4p": 0.56}}, "ground_state": {"method": "r²SCAN+U+rVV10", "program": "our DFT code", "energy_above_hull_meV_per_atom": 92, "magnetic_order": "antiferromagnetic"}, "notes_on_the_results": {"notes": ["Part of Tl 6p lies far down, among the s bands, which pull its lower mark down to −14.5 eV, and can pull its centre too, which comes out at −4.78 eV, so neither is given as a value.", "Within 1.5 eV of the Fermi level the density of states, per eV and atom and averaged over about 0.1 eV, is highest (1.91) at −1.00 eV. It stays above half of that from −2.38 to −0.78 eV, which reaches beyond those 1.5 eV. Within 1.5 eV of the Fermi level it is lowest (0.000) at +1.20 eV.", "The remaining notes are on the crystal's structure and ground state.", "The crystal's relaxation moved far from the starting structure.", "The electrons with a U may settle in several states, and this is the lowest that a search found in this cell.", "The crystal comes out as a metal with its U, which suits insulators: a U favours moments, and an order of charges or orbitals that would open a gap can be missed."]}, "run_times": {"this_property": ["Our DFT code, r²SCAN+U+rVV10 single point with density of states (40 atoms, 4×4×4 k-mesh, 7×7×7 k-mesh for the density of states, spin-polarised): 19 min on 16 vCPUs (Intel Xeon)."]}}